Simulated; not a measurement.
{"formula": "Ba5TeSe4", "space_group": "Immm", "property": "Seebeck coefficient against doping and temperature", "of": {"carriers": "holes"}, "method": {"name": "Boltzmann equation at a constant relaxation time, on HSE06's bands with spin–orbit coupling, as our own script fitted them to its levels and r²SCAN's", "program": "The DFT code and BoltzTraP2 26.3.1", "known_error": "In our only tests with gaps over 1 eV in r²SCAN, on three oxides and TiCoSb, whose gaps reach 2.2 eV, it fell short of all 14 measured coefficients, typically by a third. Our checks add no k-points between the lines that a note describes, so a value can occasionally be off by several times what they show, above all where many bands cross near an edge, as in a supercell."}, "notes": ["Each mass is that of one parabolic band with as many holes and the same conductivity or Seebeck coefficient.", "The values without an axis are for grains of all orientations side by side.", "While one sign of carrier conducts, the coefficient depends on how the relaxation time changes with energy, and not on its length. The second set of values has scattering in proportion to the density of states, which in doped crystals missed measurements by more, nearly always falling short, and sometimes had the wrong sign.", "The highest power factor is sought among the dopings of 10¹⁷ to 10²¹ per cm³ that give the coefficient the carriers' own sign, and leave the Fermi level within 0.5 eV of the gap.", "Doping only moves the Fermi level in the static crystal's bands, which is crude at 10²¹ per cm³. Phonon drag and polarons are left out, and whether the crystal can be so doped or so heated isn't calculated.", "The remaining notes are on the crystal's structure and ground state.", "The gap in r²SCAN+rVV10 is typically 20 to 30% too narrow, by our tests.", "With spin–orbit coupling a gap in r²SCAN+rVV10 is usually too narrow, so it needn't be nearer the real one than the gap without."], "values": {"net_doping_per_cm3": [1e+18, 1e+19, 1e+20, 1e+21], "seebeck_coefficient_microvolt_per_K": {"300 K": [482, 293, 146, 55], "600 K": [620, 423, 239, 93], "900 K": [685, 487, 294, 122]}, "seebeck_coefficient_with_scattering_by_density_of_states_microvolt_per_K": {"300 K": [382, 193, 63, 11], "600 K": [511, 315, 142, 45], "900 K": [589, 392, 205, 71]}, "seebeck_coefficient_by_axis_microvolt_per_K": {"a": {"300 K": [466, 277, 133, 58], "600 K": [607, 411, 231, 96], "900 K": [680, 482, 290, 123]}, "b": {"300 K": [501, 312, 160, 60], "600 K": [635, 438, 251, 98], "900 K": [696, 498, 304, 127]}, "c": {"300 K": [468, 278, 131, 15], "600 K": [590, 393, 208, 43], "900 K": [647, 449, 256, 83]}}, "conductivity_over_relaxation_time_1e18_per_ohm_m_s": {"300 K": [0.036, 0.35, 3.0, 22], "600 K": [0.028, 0.28, 2.6, 21], "900 K": [0.024, 0.24, 2.3, 19]}, "conductivity_over_relaxation_time_by_axis_1e18_per_ohm_m_s": {"a": {"300 K": [0.042, 0.4, 3.1, 21], "600 K": [0.029, 0.28, 2.6, 20], "900 K": [0.023, 0.23, 2.2, 18]}, "b": {"300 K": [0.049, 0.48, 4.7, 40], "600 K": [0.045, 0.44, 4.3, 37], "900 K": [0.04, 0.4, 3.9, 34]}, "c": {"300 K": [0.017, 0.16, 1.3, 6.6], "600 K": [0.011, 0.11, 0.98, 5.3], "900 K": [0.0079, 0.078, 0.73, 4.5]}}, "fermi_level_below_the_valence_band_top_eV": {"300 K": [-0.07, -0.01, 0.07, 0.24], "600 K": [-0.22, -0.1, 0.03, 0.22], "900 K": [-0.41, -0.23, -0.04, 0.2]}, "conductivity_mass_in_electron_masses": {"300 K": [0.79, 0.81, 0.94, 1.3], "600 K": [1.0, 1.0, 1.1, 1.4], "900 K": [1.2, 1.2, 1.2, 1.5]}, "seebeck_mass_in_electron_masses": {"300 K": [0.92, 0.96, 1.3, 1.9], "600 K": [1.3, 1.3, 1.4, 1.6], "900 K": [1.5, 1.5, 1.5, 1.5]}, "highest_power_factor_over_relaxation_time_1e10_W_per_m_K2_s": {"300 K": 7.2, "600 K": 20, "900 K": 30}, "doping_at_that_power_factor_per_cm3": {"300 K": 2e+20, "600 K": 5e+20, "900 K": 6e+20}, "seebeck_coefficient_at_that_power_factor_microvolt_per_K": {"300 K": 104, "600 K": 137, "900 K": 162}, "gap_of_these_bands_eV": 2.36}, "structure": {"cell": {"a": 4.723, "b": 6.708, "c": 23.667}, "sites": [["Ba", "2a", 0, 0, 0], ["Ba", "4i", 0, 0, 0.1987], ["Ba", "4i", 0, 0, 0.3934], ["Te", "2d", 0.5, 0, 0.5], ["Se", "4j", 0.5, 0, 0.1009], ["Se", "4j", 0.5, 0, 0.2971]], "relaxed_in": "r²SCAN+rVV10", "starting_structure": "a calculated one from the Alexandria database"}, "ground_state": {"method": "r²SCAN+rVV10", "program": "dft", "energy_above_hull_meV_per_atom": 14, "magnetic_order": "none"}, "notes_on_the_results": {"notes": ["The bands are r²SCAN's, corrected by a fit to HSE06's own levels at 36 k-points. Near the edges the fit misses a point that is left out of it by about 1 meV, on average.", "The bands have a gap of 2.36 eV, against a gap of 1.98 eV in r²SCAN with spin–orbit coupling.", "Within 0.3 eV of their top, the valence bands have maxima at Γ (one valley) and at Γ (one valley, 0.10 eV lower).", "The sums count the calculated bands' states within 1.2 eV of the band edges, with BoltzTraP2's limit on the Fermi function's argument (fd._FD_XMAX) set to 60. For the second set, our script finds the mean squared velocity at each energy in bins of 0.005 meV, on up to eight randomly shifted k-meshes.", "BoltzTraP2 interpolated the bands from 751 k-points that symmetry leaves distinct, and misses further points near the edges by about 1 meV. The crystal's lattice planes lie up to 11.8 Å apart, so each k-point near a band edge was put on a line of 16 across the zone, at right angles to those planes. As a check, the sums were repeated with lines of half as many, and with a Fourier series that is smoother from one line to the next, each time with other random shifts. That changes the given tables of Seebeck coefficients and conductivities by 1% or less, with a coefficient's size taken as at least 86 μV/K and at most 500."]}, "run_times": {"this_property": ["r²SCAN single point, 2 runs (10 atoms): 10 s (25 k-points) and 22 s (120 k-points) on 4 vCPUs (AMD EPYC).", "r²SCAN single point with band energies, 2 runs (10 atoms, 25 k-points): 12 s (bands at 13 k-points) and 29 s (bands at 59 k-points) on 4 vCPUs (AMD EPYC).", "r²SCAN+SOC single point with band energies, 5 runs (10 atoms, 25 k-points): from 11 s (bands at 6 k-points) to 60 s (bands at 102 k-points) on 16 vCPUs (AMD EPYC), summing to 2.8 min.", "Gaussian-process model of a hybrid's correction to the bands, 3 runs: 2 s each on 4 vCPUs (Intel Xeon), summing to 6 s.", "HSE06+SOC single point with band energies, 2 runs (10 atoms, 15 k-points, light settings): 65 s (bands at 12 k-points) and 87 s (bands at 18 k-points) on 32 vCPUs (AMD EPYC).", "r²SCAN+SOC single point with band energies, 5 runs (10 atoms, 25 k-points): from 1.7 min to 2.9 min (both of those: bands at 104 k-points) on 16 vCPUs (Intel Xeon), summing to 11 min.", "BoltzTraP2, band interpolation and Boltzmann transport, 3 runs (10 atoms, 14 bands): from 24 s (397 irreducible k-points) to 32 s (751 irreducible k-points) on 4 vCPUs (Intel Xeon), summing to 86 s.", "BoltzTraP2, band interpolation and search for valleys (10 atoms, 14 bands, 238 irreducible k-points): 4 s on 4 vCPUs (Intel Xeon).", "Together these used 5.3 vCPU-hours."]}}